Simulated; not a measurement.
{"formula": "Mg3MoN3", "space_group": "Cmcm", "property": "band gap", "method": {"name": "HSE06, without phonons or spin–orbit coupling", "program": "dft", "known_error": "In our one test on a magnet of a 4d or 5d metal HSE06's gap was about 2 eV wider than the measured one, and in 44 magnetic insulators of 3d metals it missed by 0.7 eV on average."}, "notes": ["HSE06's band edges were sought on its k-mesh, at points where the ground state's bands lie at or near their edges, and where its own levels pointed to a narrower gap. So a place that symmetry doesn't fix is usually taken from those bands, and is only rough.", "An atomic sphere holds only a third to three quarters of a 4d or 5d ion's spin.", "Coordinates of k are in the reciprocal axes of the conventional cell.", "The remaining notes are on the crystal's structure and ground state.", "r²SCAN can choose the wrong magnetic order, or give one to a crystal that really has none."], "caution": "Some of these results are doubtful; see the notes after them.", "structure": {"cell": {"a": 8.281, "b": 9.067, "c": 4.449}, "sites": [["Mg", "4c", 0, 0.1077, 0.25], ["Mg", "8g", 0.24, 0.3799, 0.25], ["Mo", "4c", 0, 0.6603, 0.25], ["N", "4c", 0, 0.8719, 0.25], ["N", "8g", 0.2275, 0.6198, 0.25]], "relaxed_in": "r²SCAN", "starting_structure": "a guess, made by putting other elements into a known structure and scaling its cell"}, "values": {"band_gap_eV": 0.44, "gap_type": "indirect", "valence_top_at": "zone-boundary point k = (0.5, 0.5, 0.5)", "conduction_bottom_at": "zone-boundary point k = (0, 0, 0.5)", "least_direct_gap_eV": 0.59, "least_direct_gap_at": "near k = (0, 0.33, 0.5)", "sizes_of_the_largest_moments_within_atomic_spheres_μB": {"Mo": 0.36}}, "ground_state": {"method": "r²SCAN", "program": "dft", "energy_above_hull_meV_per_atom": 217, "band_gap_eV": 0.11, "magnetic_order": "antiferromagnetic"}, "notes_on_the_results": {"notes": ["HSE06 can hold up moments and open a false gap in a compound of a 4d or 5d metal that is really a metal, as many ruthenates and molybdates are.", "The remaining notes are on the crystal's structure and ground state.", "Calculated moments can open a gap as narrow as this crystal's in one that is really a metal, as r²SCAN's do in TaSe₂, though a real gap may also be wider."]}, "run_times": {"this_property": ["HSE06 single point with band energies, 3 runs (14 atoms, 54 k-points, spin-polarised): from 40 s (bands at 4 k-points) to 52 s (bands at 7 k-points) on 16 vCPUs (AMD EPYC), summing to 2.3 min.", "PBEsol+U single point, 2 runs (14 atoms, 16 k-points, spin-polarised): 8 s each on 4 vCPUs (AMD EPYC).", "PBEsol+U search for the lowest filling of the orbitals (14 atoms, 16 k-points, spin-polarised, light settings): 11 s on 4 vCPUs (AMD EPYC).", "HSE06 single point with band energies (14 atoms, 54 k-points, bands at 4 k-points, spin-polarised): 3.3 min on 16 vCPUs (AMD EPYC).", "Together these used 90 vCPU-minutes."]}}